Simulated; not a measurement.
{"material": "amorphous In₇₄Sn₂₀Si₆ oxide", "family": "amorphous oxide semiconductors", "design": {"base": "In", "second": "Si", "second_percent": 6, "third": "Sn", "third_percent": 20, "fourth": null, "fourth_percent": 0}, "nominal_atomic_percent": {"In": 28.14, "O": 61.98, "Si": 2.28, "Sn": 7.6}, "method": "One cell of this glass, which learned potentials quenched from the melt and DFT then relaxed. One cell's values scatter about the glass's. Springs kept the hot anions from pairing. So fast a quench leaves more disorder than a real glass has, and the composition may really crystallise or unmix. VASP then calculated the cells in r²SCAN+rVV10 at one k-point, without spin. A cell counts as relaxed if no force is over 0.15 eV/Å. A learned potential proposes how the ions follow a strain or a field, and directions in which it slides are pinned. That can leave one cell's modulus a fifth too high. The moduli are Voigt's averages, an upper bound. Neighbours are counted within 1.32 times the cation's usual distance to its three nearest anions, and their means are over the cations. The mean bond length averages each kind of bond's median. The formation energy is from the elements' crystals and molecules, whose runs had their own cutoff and k-meshes, with no correction. The electrons' responses are plain r²SCAN's. ε∞ is from our DFT code, by perturbation theory on a 3×3×3 mesh, with the cells as VASP had relaxed them. The ions' part of κ is VASP's, with Born charges from a finite field at one k-point. The spectrum is VASP's, of independent electrons on a 3×3×3 mesh, with the empty bands raised by HSE06's shift. Tauc's line is fitted where α is 30,000 to 200,000 per cm, and no gap is given where it ends well below the cells' lowest transitions. The index is at 633 nm, from our DFT code's ε∞, with that spectrum's dispersion.", "check_against_measurements": {"summary": "Against measurements on dense films and bulk glasses of oxides and oxynitrides, this method's mean error, and its root-mean-square error in a change, were: density 1% low and 5% (45 cases); Young's modulus 18% low and 21% (29 cases); index 1% high and 3% (34 cases); dielectric constant κ 3% low and 37% (76 cases); Tauc gap 13% low and 23% (31 cases, and 1 with no value). Over amorphous materials of all sorts, they were 1% high and 2% for 50 bond lengths, and 1% high and 13% for 53 coordination numbers. No formation energy or thermal conductivity was compared. Those cases had ε∞ from VASP's finite field at one k-point, so the index and κ with our DFT code's ε∞ haven't been compared with measurements.", "properties": {"density": {"bar": "met", "least_change_taken_as_resolved": "12%"}, "Young's modulus": {"bar": "missed, with an error in a change of 21% (23% among films), against a bar of 11% and 64% for predicting no change", "least_change_taken_as_resolved": "26%"}, "refractive index": {"bar": "missed, with an error in a change of 4.1% among films, against a bar of 3.5% and 19% for predicting no change", "least_change_taken_as_resolved": "7%"}, "dielectric constant κ": {"bar": "missed, with an error in a change of 37% (45% among films), against a bar of 15% and 90% for predicting no change", "least_change_taken_as_resolved": "57%"}, "mean bond length": {"bar": "missed, with an error in a change of 2.7% among films, against a bar of 2% and 22% for predicting no change", "least_change_taken_as_resolved": "4%"}, "mean coordination number": {"bar": "missed, with an error in a change of 13% (15% among films), against a bar of 10% and 69% for predicting no change", "least_change_taken_as_resolved": "17%"}}}, "atoms_in_the_cell": {"In": 28, "O": 62, "Si": 2, "Sn": 8}, "density_g_per_cm3": 6.521, "youngs_modulus_gpa": 88.303, "mean_coordination": 5.526, "mean_bond_length_angstrom": 2.112, "formation_energy_ev_per_atom": -1.826, "static_dielectric_constant": 15.568, "refractive_index": 2.15, "bulk_modulus_gpa": 105.27, "shear_modulus_gpa": 32.459, "electronic_dielectric_constant": 4.338, "hse06_gap_between_levels_at_gamma_ev": 2.169, "failures": [], "structure_from_the_learned_potential": {"cubic_cell_side_angstrom": 11.016, "positions_angstrom": {"In": [[3.112, 10.591, 3.267], [4.516, 2.448, 8.377], [1.627, 2.331, 1.729], [10.334, 5.286, 4.912], [6.914, 6.213, 6.646], [10.616, 9.355, 9.178], [7.005, 2.986, 1.557], [9.46, 5.991, 8.961], [1.33, 6.999, 7.695], [3.171, 4.827, 6.158], [7.377, 6.466, 3.348], [9.919, 2.254, 3.618], [4.662, 0.051, 0.296], [2.985, 1.729, 5.294], [9.686, 0.334, 0.949], [8.182, 3.006, 7.007], [9.569, 8.122, 6.103], [9.627, 3.091, 10.427], [7.492, 8.694, 9.269], [2.743, 4.798, 9.939], [5.702, 10.959, 6.958], [4.12, 8.144, 8.913], [6.426, 5.263, 10.034], [1.723, 10.411, 6.911], [3.869, 5.292, 2.103], [2.0, 8.259, 0.428], [1.675, 0.867, 9.941], [5.708, 8.041, 0.698]], "O": [[10.946, 9.342, 7.186], [0.2, 1.801, 0.085], [4.459, 3.098, 6.179], [2.462, 6.683, 5.522], [1.395, 9.824, 10.064], [2.64, 6.893, 9.802], [9.664, 3.373, 5.324], [3.96, 9.02, 11.01], [10.652, 6.263, 6.709], [3.912, 4.54, 4.03], [4.624, 6.214, 7.11], [5.317, 5.944, 0.822], [5.876, 7.344, 9.62], [2.888, 7.096, 2.107], [2.972, 1.702, 3.254], [2.285, 4.378, 0.984], [5.017, 10.66, 2.379], [7.396, 10.5, 8.243], [5.879, 6.913, 4.86], [9.284, 9.534, 10.69], [3.399, 8.79, 4.37], [8.324, 7.045, 10.511], [0.201, 7.365, 1.025], [5.875, 2.086, 3.289], [0.194, 0.872, 2.566], [6.523, 9.936, 10.821], [4.685, 4.238, 9.441], [2.402, 2.737, 9.126], [8.115, 9.457, 5.575], [9.238, 6.153, 2.201], [1.597, 10.961, 4.894], [1.856, 4.926, 7.936], [10.011, 3.42, 8.255], [8.712, 1.934, 1.985], [8.832, 1.188, 10.207], [7.288, 8.041, 2.009], [8.282, 7.53, 7.706], [5.287, 8.918, 7.171], [2.833, 0.936, 0.63], [7.724, 4.985, 8.277], [6.676, 2.241, 8.275], [1.617, 3.241, 5.882], [7.813, 4.038, 10.994], [4.906, 0.503, 9.169], [2.694, 8.573, 7.406], [0.725, 0.977, 8.01], [0.043, 3.597, 2.452], [9.693, 9.636, 2.232], [6.989, 4.239, 5.797], [0.13, 8.435, 4.575], [0.741, 5.874, 3.493], [3.463, 0.697, 7.047], [10.693, 4.855, 10.641], [1.608, 9.374, 2.474], [6.557, 4.56, 2.931], [7.491, 1.093, 5.958], [9.727, 0.37, 4.715], [6.028, 1.68, 0.289], [8.592, 6.47, 5.037], [10.979, 7.326, 9.207], [4.937, 0.228, 4.888], [7.34, 10.955, 3.625]], "Si": [[5.832, 0.458, 3.545], [8.182, 10.94, 5.04]], "Sn": [[0.884, 3.01, 7.72], [4.305, 7.786, 5.819], [5.653, 3.673, 4.517], [0.038, 5.397, 1.567], [1.812, 7.586, 3.746], [9.191, 7.952, 1.123], [0.04, 10.206, 3.641], [6.962, 0.794, 9.712]]}}, "structure_relaxed_by_dft": {"cubic_cell_side_angstrom": 10.99, "positions_angstrom": {"In": [[3.106, 10.567, 3.243], [4.496, 2.443, 8.363], [1.62, 2.325, 1.731], [10.334, 5.252, 4.916], [6.891, 6.199, 6.635], [10.57, 9.364, 9.133], [6.976, 2.989, 1.55], [9.454, 5.975, 8.922], [1.328, 6.993, 7.696], [3.16, 4.824, 6.137], [7.362, 6.448, 3.34], [9.882, 2.245, 3.621], [4.643, 0.058, 0.291], [2.97, 1.729, 5.276], [9.655, 0.336, 0.95], [8.155, 3.007, 7.004], [9.547, 8.089, 6.074], [9.607, 3.092, 10.415], [7.476, 8.674, 9.245], [2.717, 4.784, 9.922], [5.713, 10.935, 6.931], [4.112, 8.158, 8.899], [6.407, 5.258, 10.013], [1.722, 10.394, 6.894], [3.865, 5.267, 2.096], [1.982, 8.236, 0.406], [1.671, 0.866, 9.909], [5.684, 8.027, 0.71]], "O": [[10.928, 9.312, 7.148], [0.2, 1.797, 0.083], [4.444, 3.089, 6.175], [2.451, 6.677, 5.504], [1.395, 9.8, 10.006], [2.637, 6.881, 9.769], [9.645, 3.347, 5.346], [3.942, 9.008, 10.986], [10.626, 6.23, 6.72], [3.901, 4.537, 4.029], [4.618, 6.199, 7.093], [5.328, 5.926, 0.839], [5.858, 7.334, 9.603], [2.888, 7.072, 2.082], [2.981, 1.707, 3.239], [2.273, 4.363, 0.992], [5.019, 10.622, 2.363], [7.401, 10.479, 8.22], [5.866, 6.914, 4.838], [9.267, 9.523, 10.668], [3.411, 8.765, 4.331], [8.31, 7.022, 10.48], [0.199, 7.355, 1.044], [5.869, 2.07, 3.285], [0.188, 0.87, 2.56], [6.516, 9.922, 10.801], [4.665, 4.217, 9.452], [2.387, 2.728, 9.1], [8.084, 9.435, 5.588], [9.209, 6.117, 2.186], [1.602, 10.924, 4.873], [1.849, 4.915, 7.915], [9.98, 3.429, 8.25], [8.68, 1.93, 1.983], [8.806, 1.192, 10.184], [7.272, 8.025, 2.006], [8.269, 7.514, 7.686], [5.287, 8.904, 7.159], [2.816, 0.929, 0.636], [7.697, 4.969, 8.26], [6.648, 2.226, 8.251], [1.599, 3.243, 5.853], [7.8, 4.034, 10.966], [4.88, 0.485, 9.143], [2.698, 8.561, 7.376], [0.699, 0.977, 7.974], [0.037, 3.584, 2.468], [9.656, 9.606, 2.24], [6.971, 4.23, 5.783], [0.127, 8.402, 4.554], [0.752, 5.854, 3.485], [3.452, 0.7, 7.033], [10.704, 4.849, 10.614], [1.6, 9.35, 2.449], [6.542, 4.546, 2.934], [7.471, 1.106, 5.931], [9.72, 0.36, 4.722], [5.994, 1.695, 0.28], [8.584, 6.439, 5.024], [10.953, 7.338, 9.204], [4.937, 0.207, 4.879], [7.344, 10.916, 3.61]], "Si": [[5.833, 0.441, 3.534], [8.17, 10.914, 5.035]], "Sn": [[0.866, 3.009, 7.692], [4.294, 7.779, 5.807], [5.634, 3.655, 4.511], [0.044, 5.381, 1.57], [1.816, 7.566, 3.723], [9.168, 7.931, 1.117], [0.041, 10.174, 3.626], [6.943, 0.787, 9.693]]}}, "run_times": ["r²SCAN response to a field in our DFT code, 4 runs (100 atoms): 27 to 36 s each on one H100."]}